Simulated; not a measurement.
{"material": "amorphous SiO₂/largely crystalline HfO₂ with an oxide layer of 50% B and 50% Sr", "family": "dipole layers between amorphous silica and largely crystalline hafnia", "design": {"dopant": "B", "codopant": "Sr", "share": 50}, "added_cations_1e14_per_cm2": {"B": 3.63, "Sr": 3.63}, "method": "Learned potentials made this structure. NEP89 quenched the two films, and PET-MAD relaxed them, and then, with every mass set to 25 u, melted the middle of the stack at 5000 K, held it at 3200 K for 4.5 ps, cooled it to 1400 K in 9 ps and then to 100 K, and relaxed it. r²SCAN at 500 eV (PAW, Γ point, dipole correction) then relaxed it for up to 12 steps, towards 0.12 eV/Å. Atoms tagged 0 stayed where the potentials put them, and those tagged 2 moved as one body. The undoped stacks' and crystalline oxides' values were calculated beforehand in the DFT code, with the same PAW files. A threshold shift is the vacuum step of a blank, which is the same stack with a layer of HfO₂, less this stack's.", "check_against_measurements": "This method missed its check: for six elements, differences between mean shifts were 0.32 V off, where 0.25 was allowed and predicting no change gives 0.44. That supports a large change's direction, and not its size. The other quantities are unchecked. No measured shift was compared for B. Measured with Sr alone, in other stacks: the most negative of five caps of unknown dose (Kirsch et al., Applied Physics Letters, 2008), whose shifts were 0.25 to 0.6 V in size (Sivasubramani et al., VLSI Symposium 2007).", "limits": "There is no silicon channel, gate metal or fixed charge, and the layer was put at the interface by hand. The potentials have no explicit long-range electrostatics. PET-MAD's energies favour large dipoles more than r²SCAN's do, so it probably exaggerates differences between layers. The slab's free faces can set its gap. The melt's height is fixed by an assumed volume for each oxide, which the added thickness mostly repeats.", "note": "This is one small glass. Its step scatters from glass to glass by 0.6 to 1.2 V, depending on the layer, so only the mean of many is a prediction. A state's shares are as the DFT code divides it among the atoms, and another division would give other shares.", "zero_of_the_shifts": "The blank only adds HfO₂ to HfO₂, which should shift nothing, yet its vacuum step lies 0.26 ± 0.05 V from that of the stack with no layer, for an unknown cause. So the zero of these shifts is unsure by about that much, and those from the blank were mostly more negative than the measured ones.", "threshold_shift_of_all_cells_V": {"mean": -0.779, "standard_error": 0.09, "cells": 127, "mean_from_the_stack_with_no_layer": -0.516}, "r2SCAN": {"vacuum_step_hafnia_less_silica_eV": 0.05, "slab_gap_eV": 3.997, "highest_filled_state_shares": {"O": 0.96, "Si": 0.0, "Hf": 0.04, "B": 0.0, "Sr": 0.0}, "lowest_empty_state_shares": {"O": 0.68, "Si": 0.21, "Hf": 0.01, "B": 0.01, "Sr": 0.08}, "threshold_shift_V": -1.695, "largest_force_left_eV_per_angstrom": 0.118, "dopants": {"B": {"effective_coordination_number": 3.17, "oxygen_bond_angstrom": 1.402, "share_of_its_oxygens_on_Si": 0.23, "share_of_its_oxygens_on_Hf": 0.69}, "Sr": {"effective_coordination_number": 4.58, "oxygen_bond_angstrom": 2.498, "share_of_its_oxygens_on_Si": 0.44, "share_of_its_oxygens_on_Hf": 0.61}}, "Si_O_Si_bridges": 44, "oxygens_on_one_Si": 8, "O_O_bonds": 0}, "structure_from_the_learned_potentials": {"cell_angstrom": [10.5, 10.5, 29.0], "elements": "O Si Si O O Si Si O O Si O O Si O O O O O Si O O O O O O O O O Si O O Si O O O Si Si O O O Si O O O Si O O Si O O Si Si Si O Si O O O O Si O O Si Si Si O Si Si O O O O O O Hf O Hf Hf O O O O Hf Hf O Hf O O O O O O Hf Hf O O Hf Hf O O Hf O O Hf Hf O O O O Hf Hf O O Hf O O Hf O O O O O Hf O O Hf O Hf O Hf O O O O Hf O O O Hf O O O O Hf O O O B O Sr Sr O Sr B O O O O B Sr B O", "tags": "011101000001011010001111010101010000000011110111101000111001010111011001112211222121221112221211221122122221111211211122121212111222221211221121111111111111111111", "positions_angstrom": [[0.079, 10.281, 7.75], [5.836, 2.134, 10.997], [7.586, 5.634, 10.556], [0.79, 3.9, 9.975], [1.404, 2.57, 7.546], [6.715, 3.354, 9.136], [5.028, 10.358, 7.114], [2.867, 2.865, 5.436], [10.083, 4.404, 7.77], [9.795, 4.608, 6.158], [2.537, 8.238, 8.519], [7.346, 2.255, 10.293], [1.362, 2.436, 5.925], [1.802, 7.903, 12.513], [5.001, 0.749, 11.029], [9.0, 10.304, 5.591], [6.248, 5.393, 11.451], [5.268, 10.115, 8.694], [1.043, 3.939, 8.346], [8.203, 4.44, 5.807], [0.826, 9.232, 10.024], [7.655, 7.226, 10.342], [1.494, 0.568, 11.873], [7.596, 9.288, 12.147], [4.459, 1.349, 6.811], [2.752, 0.493, 9.538], [0.972, 0.906, 5.534], [3.783, 9.064, 10.952], [0.024, 10.211, 6.113], [8.972, 5.0, 11.015], [4.045, 9.175, 6.581], [4.612, 5.501, 11.296], [6.815, 3.069, 7.59], [0.403, 8.743, 5.591], [2.076, 5.134, 7.951], [9.358, 0.05, 8.802], [3.682, 5.298, 8.173], [0.218, 3.483, 5.398], [10.279, 6.094, 5.709], [7.656, 1.917, 5.472], [3.4, 8.224, 12.325], [9.78, 7.907, 11.745], [8.572, 10.393, 14.312], [4.85, 5.329, 17.864], [0.621, 7.326, 6.332], [4.043, 5.487, 9.77], [5.81, 2.566, 12.569], [4.174, 10.288, 9.961], [8.638, 9.472, 9.755], [2.228, 7.192, 6.121], [7.627, 9.19, 13.832], [4.264, 2.882, 6.282], [7.805, 0.562, 6.336], [8.265, 0.832, 7.881], [1.294, 0.273, 10.327], [5.231, 3.106, 9.832], [7.218, 4.873, 9.177], [6.435, 10.212, 6.332], [4.238, 3.925, 7.54], [0.671, 7.042, 11.739], [4.31, 6.599, 7.42], [1.123, 6.747, 10.209], [3.308, 7.849, 7.13], [10.434, 4.3, 11.383], [1.116, 7.926, 9.138], [10.315, 0.966, 9.855], [7.058, 3.302, 6.02], [8.431, 8.452, 11.021], [0.608, 5.533, 12.285], [5.545, 3.432, 5.403], [0.199, 7.421, 7.916], [4.157, 6.823, 12.091], [9.718, 7.333, 19.939], [4.747, 7.343, 19.99], [4.234, 3.758, 22.076], [0.352, 3.76, 23.551], [0.844, 8.726, 19.599], [3.218, 3.943, 18.216], [5.649, 5.512, 21.593], [3.12, 5.507, 21.788], [2.794, 0.256, 23.599], [8.034, 7.629, 14.071], [6.898, 2.007, 23.177], [0.631, 5.435, 19.429], [8.371, 5.508, 21.789], [6.898, 9.006, 23.177], [1.853, 5.277, 17.704], [4.56, 1.212, 15.502], [4.496, 3.721, 19.9], [8.043, 7.256, 23.6], [5.603, 3.76, 23.549], [5.647, 2.01, 21.591], [8.619, 3.623, 18.141], [1.649, 9.005, 23.178], [9.752, 3.687, 19.966], [7.026, 3.86, 19.486], [1.648, 5.506, 23.179], [4.235, 7.258, 22.078], [8.008, 9.508, 18.346], [9.512, 5.51, 18.078], [1.648, 2.007, 23.177], [0.353, 0.26, 23.55], [0.128, 8.472, 17.801], [9.486, 3.758, 22.077], [9.485, 7.259, 22.077], [0.352, 7.262, 23.553], [0.398, 2.011, 21.593], [7.215, 3.897, 16.671], [7.077, 0.204, 20.094], [5.736, 5.15, 16.015], [5.822, 5.623, 19.547], [3.121, 9.006, 21.789], [7.083, 7.133, 19.033], [6.071, 2.018, 19.554], [8.044, 0.256, 23.599], [5.072, 1.796, 17.716], [6.054, 8.959, 19.43], [2.48, 2.023, 17.963], [2.793, 7.254, 23.601], [3.12, 2.009, 21.788], [1.797, 0.01, 19.288], [8.37, 9.008, 21.789], [4.579, 8.74, 15.66], [2.794, 3.757, 23.602], [3.775, 9.069, 13.647], [9.484, 0.258, 22.076], [9.563, 0.356, 19.816], [3.428, 0.227, 18.083], [5.251, 9.397, 17.599], [4.234, 0.258, 22.076], [5.602, 0.262, 23.549], [0.399, 5.512, 21.594], [8.37, 2.009, 21.787], [5.602, 7.261, 23.552], [8.864, 7.507, 17.99], [0.399, 9.011, 21.593], [4.172, 3.493, 16.287], [1.837, 7.091, 19.658], [6.899, 5.506, 23.178], [5.649, 9.011, 21.594], [10.198, 2.465, 17.727], [4.541, 0.235, 19.832], [8.044, 3.756, 23.601], [0.702, 1.995, 19.327], [9.412, 7.29, 15.963], [7.827, 1.557, 18.438], [6.253, 9.426, 14.676], [4.585, 2.2, 16.414], [1.77, 3.732, 19.72], [3.492, 0.992, 13.274], [9.533, 1.0, 12.366], [5.652, 4.354, 14.156], [7.173, 0.716, 16.218], [5.25, 3.795, 13.036], [4.361, 6.844, 15.653], [4.18, 4.221, 12.231], [10.257, 3.089, 12.346], [7.165, 6.676, 16.111], [8.243, 0.258, 19.18], [1.515, 7.215, 16.27], [8.216, 7.143, 15.353], [2.887, 9.41, 16.572]]}, "structure_after_r2SCAN": {"cell_angstrom": [10.5, 10.5, 29.0], "elements": "O Si Si O O Si Si O O Si O O Si O O O O O Si O O O O O O O O O Si O O Si O O O Si Si O O O Si O O O Si O O Si O O Si Si Si O Si O O O O Si O O Si Si Si O Si Si O O O O O O Hf O Hf Hf O O O O Hf Hf O Hf O O O O O O Hf Hf O O Hf Hf O O Hf O O Hf Hf O O O O Hf Hf O O Hf O O Hf O O O O O Hf O O Hf O Hf O Hf O O O O Hf O O O Hf O O O O Hf O O O B O Sr Sr O Sr B O O O O B Sr B O", "tags": "011101000001011010001111010101010000000011110111101000111001010111011001112211222121221112221211221122122221111211211122121212111222221211221121111111111111111111", "positions_angstrom": [[0.079, 10.281, 7.75], [5.856, 2.061, 10.965], [7.676, 5.552, 10.566], [0.806, 3.87, 9.966], [1.404, 2.57, 7.546], [6.782, 3.287, 9.146], [5.028, 10.358, 7.114], [2.867, 2.865, 5.436], [10.083, 4.404, 7.77], [9.795, 4.608, 6.158], [2.537, 8.238, 8.519], [7.368, 2.132, 10.255], [1.362, 2.436, 5.925], [1.852, 7.855, 12.471], [4.956, 0.724, 11.017], [9.0, 10.304, 5.591], [6.286, 5.386, 11.378], [5.268, 10.115, 8.694], [1.043, 3.939, 8.346], [8.203, 4.44, 5.807], [0.832, 9.21, 10.017], [7.788, 7.118, 10.241], [1.506, 0.513, 11.863], [7.647, 9.194, 12.025], [4.459, 1.349, 6.811], [2.736, 0.484, 9.509], [0.972, 0.906, 5.534], [3.785, 9.002, 10.857], [0.024, 10.211, 6.113], [9.006, 4.895, 11.139], [4.045, 9.175, 6.581], [4.655, 5.488, 11.268], [6.815, 3.069, 7.59], [0.403, 8.743, 5.591], [2.076, 5.134, 7.951], [9.358, 0.05, 8.802], [3.682, 5.298, 8.173], [0.218, 3.483, 5.398], [10.279, 6.094, 5.709], [7.656, 1.917, 5.472], [3.437, 8.206, 12.257], [9.845, 7.851, 11.679], [8.715, 10.089, 14.232], [4.937, 5.132, 17.626], [0.621, 7.326, 6.332], [4.059, 5.469, 9.754], [5.862, 2.517, 12.518], [4.152, 10.272, 9.938], [8.666, 9.392, 9.656], [2.228, 7.192, 6.121], [7.723, 8.96, 13.685], [4.264, 2.882, 6.282], [7.805, 0.562, 6.336], [8.265, 0.832, 7.881], [1.292, 0.246, 10.318], [5.286, 3.082, 9.822], [7.381, 4.761, 9.194], [6.435, 10.212, 6.332], [4.238, 3.925, 7.54], [0.727, 6.98, 11.716], [4.31, 6.599, 7.42], [1.167, 6.707, 10.178], [3.308, 7.849, 7.13], [10.501, 4.226, 11.416], [1.123, 7.908, 9.138], [10.302, 0.939, 9.872], [7.058, 3.302, 6.02], [8.507, 8.371, 10.922], [0.688, 5.477, 12.271], [5.545, 3.432, 5.403], [0.199, 7.421, 7.916], [4.212, 6.81, 12.056], [9.788, 7.123, 19.645], [4.849, 7.133, 19.714], [4.335, 3.54, 21.802], [0.453, 3.542, 23.276], [0.843, 8.573, 19.29], [3.341, 3.73, 17.957], [5.75, 5.294, 21.319], [3.221, 5.289, 21.514], [2.895, 0.038, 23.324], [8.11, 7.382, 13.826], [6.998, 1.789, 22.902], [0.76, 5.251, 19.158], [8.472, 5.29, 21.514], [6.999, 8.788, 22.902], [1.972, 5.046, 17.432], [4.734, 0.975, 15.33], [4.621, 3.505, 19.636], [8.144, 7.038, 23.326], [5.704, 3.542, 23.274], [5.748, 1.792, 21.317], [8.757, 3.417, 17.887], [1.75, 8.787, 22.904], [9.878, 3.46, 19.683], [7.159, 3.67, 19.229], [1.749, 5.288, 22.905], [4.336, 7.04, 21.803], [8.077, 9.302, 18.083], [9.65, 5.298, 17.812], [1.749, 1.789, 22.902], [0.454, 0.042, 23.276], [0.122, 8.327, 17.487], [9.587, 3.54, 21.802], [9.586, 7.041, 21.802], [0.453, 7.044, 23.278], [0.499, 1.793, 21.319], [7.346, 3.79, 16.45], [7.186, -0.002, 19.855], [5.89, 5.046, 15.845], [5.937, 5.419, 19.301], [3.222, 8.788, 21.514], [7.177, 6.918, 18.768], [6.208, 1.842, 19.321], [8.145, 0.038, 23.325], [5.194, 1.648, 17.51], [6.155, 8.753, 19.193], [2.585, 1.831, 17.676], [2.894, 7.036, 23.327], [3.221, 1.791, 21.513], [1.871, -0.161, 19.038], [8.471, 8.79, 21.514], [4.655, 8.618, 15.478], [2.895, 3.539, 23.328], [3.816, 9.092, 13.535], [9.585, 0.04, 21.801], [9.667, 0.104, 19.548], [3.518, 0.048, 17.869], [5.368, 9.249, 17.351], [4.334, 0.04, 21.801], [5.703, 0.044, 23.275], [0.5, 5.294, 21.32], [8.472, 1.791, 21.512], [5.703, 7.043, 23.278], [8.929, 7.25, 17.672], [0.5, 8.793, 21.318], [4.339, 3.288, 15.992], [1.892, 6.961, 19.282], [7.0, 5.288, 22.904], [5.75, 8.793, 21.319], [10.322, 2.246, 17.442], [4.637, 0.009, 19.588], [8.145, 3.538, 23.327], [0.817, 1.806, 19.059], [9.627, 6.959, 15.619], [7.958, 1.364, 18.216], [6.35, 9.191, 14.489], [4.761, 2.008, 16.199], [1.9, 3.538, 19.457], [3.424, 1.03, 13.314], [9.595, 0.921, 12.442], [5.854, 4.408, 13.958], [7.28, 0.35, 16.131], [5.348, 3.773, 12.937], [4.49, 6.727, 15.448], [4.24, 4.186, 12.176], [10.412, 2.994, 12.36], [7.376, 6.563, 15.986], [8.34, 0.04, 18.939], [1.631, 7.027, 16.082], [8.398, 6.904, 15.097], [2.947, 9.24, 16.398]]}, "run_times": ["melt and quench of 2 cells with the learned potential PET-MAD, 64 runs (162 atoms): 2,868 to 6,389 s each on 4 vCPUs (AMD EPYC).", "r²SCAN relaxation, 128 runs (162 atoms): 114 to 1,656 s each on 16 vCPUs (AMD EPYC, Intel Xeon).", "HSE06 single point, 4 runs (162 atoms): 556 to 766 s each on 16 vCPUs (AMD EPYC, Intel Xeon)."]}